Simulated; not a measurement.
{"formula": "Rb2PbGeI6", "space_group": "Fm-3m", "property": "relaxed structure and formation energy", "method": {"name": "r²SCAN+rVV10", "program": "dft"}, "notes": ["A learned potential took the relaxation's first steps, and DFT finished it. No distortion of lower symmetry was looked for, except any that an order of spins or orbitals brings, so the crystal may be unstable against one.", "The values with spin–orbit coupling rest on a further run, with no atom moved. All the others leave it out. In our tests on four compounds of Pb, formation energies lay 0.12 eV per atom below measured enthalpies on average without the coupling, and 0.03 below with it.", "The hull is built from a list of measured and predicted phases of these elements, in the same method. Most of those were relaxed by a learned potential and then loosely by DFT, which in a few left the potential's cell as it was.", "Without spin–orbit coupling, which lowers free atoms of Tl, Pb, Bi and Po, the cohesive energy is too high.", "The formation energy is relative to bcc Rb, fcc Pb, diamond Ge and solid I₂.", "Our list of phases has no other structure of this formula, so none was compared.", "Its two gaps alone don't show whether spin–orbit coupling has inverted the bands.", "Without spin–orbit coupling, the gap in r²SCAN+rVV10 of a compound of Pb, Bi or Po can be far wider than the real one, as it is in PbTe and Bi₂Te₃.", "With spin–orbit coupling a gap in r²SCAN+rVV10 is usually too narrow, unless the bands are inverted, so it needn't be nearer the real one than the gap without."], "structure": {"cell": {"a": 12.101}, "sites": [["Rb", "8c", 0.25, 0.25, 0.25], ["Pb", "4a", 0, 0, 0], ["Ge", "4b", 0.5, 0.5, 0.5], ["I", "24e", 0.2581, 0, 0]], "relaxed_in": "r²SCAN+rVV10", "before_relaxation": {"source": "a calculated one from the Alexandria database", "space_group": "Fm-3m", "cell": {"a": 12.319}, "sites": [["Rb", "8c", 0.25, 0.25, 0.25], ["Pb", "4a", 0, 0, 0], ["Ge", "4b", 0.5, 0.5, 0.5], ["I", "24e", 0.2583, 0, 0]]}}, "values": {"formation_energy_eV_per_atom": -0.95, "energy_above_hull_meV_per_atom": 71, "cohesive_energy_eV_per_atom": 2.7, "band_gap_eV": 0.98, "gap_is_direct": true, "least_direct_gap_eV": 0.98, "density_g_per_cm3": 4.54, "volume_Å3_per_atom": 44.3, "magnetic_order": "none", "formation_energy_with_spin_orbit_eV_per_atom": -0.918, "band_gap_with_spin_orbit_eV": 0.18, "least_direct_gap_with_spin_orbit_eV": 0.18, "dimensions_of_bonding": 3, "is_polar": false, "nearest_neighbours_Å": {"Ge–I": 2.93, "Pb–I": 3.12, "Rb–I": 4.28}, "neighbours": {"Rb": "12 I at 4.28 Å [RbI₁₂ cuboctahedron]", "Pb": "6 I at 3.12 Å [PbI₆ octahedron]", "Ge": "6 I at 2.93 Å [GeI₆ octahedron]", "I": "1 Ge at 2.93 Å, 1 Pb at 3.12 Å (Ge–I–Pb 180°) and 4 Rb at 4.28 Å"}, "lowest_mixture_of_other_formulas": [{"formula": "RbGeI3", "space_group": "P2_12_12_1", "share_of_atoms": 0.5, "formation_energy_eV_per_atom": -0.89, "structure_is_from": "the Materials Project"}, {"formula": "RbPbI3", "space_group": "Pnma", "share_of_atoms": 0.5, "formation_energy_eV_per_atom": -1.152, "structure_is_from": "the Materials Project"}], "energy_above_that_mixture_meV_per_atom": 71}, "notes_on_the_results": {"notes": ["Through its 6 I, Pb shares corners with 6 Ge. Through its 6 I, Ge shares corners with 6 Pb. That count leaves out Rb.", "No moments survive from a start with parallel spins.", "The band gap is direct, at Γ."], "on_the_method": {"known_error": "On compounds with a large volume per atom in our tests, it missed measured formation enthalpies by 0.06 eV per atom and volumes by 1.7% on average. Its competing phases and elements may have used any of our builds. Put on one zero, their energies agreed within 0.13 meV per atom in nine of ten, but about one magnetic run in fifty ended in another state."}}, "run_times": {"relaxation_and_ground_state": ["The learned potential PET-MAD, first guess at the structure, which DFT may not use (10 atoms): 19 s on 4 vCPUs (Intel Xeon).", "r²SCAN+rVV10 single point, 2 runs (10 atoms, 3×3×3 k-mesh): 10 s and 16 s (spin-polarised) on 4 vCPUs (Intel Xeon).", "r²SCAN+rVV10 relaxation, 2 runs (10 atoms): 19 s (3×3×3 k-mesh, 5 steps) and 30 s (4×4×4 k-mesh, 4 steps) on 4 vCPUs (Intel Xeon).", "r²SCAN+rVV10 relaxation (10 atoms, 5×5×5 k-mesh, 2 steps): 7 s on 16 vCPUs (Intel Xeon).", "r²SCAN+rVV10 single point with band energies (10 atoms, 4×4×4 k-mesh, bands at 32 k-points): 11 s on 16 vCPUs (AMD EPYC).", "r²SCAN+rVV10 single point with band energies (10 atoms, 4×4×4 k-mesh, bands at 2 k-points): 12 s on 4 vCPUs (Intel Xeon).", "r²SCAN+rVV10+SOC single point with band energies, 2 runs (10 atoms, 3×3×3 k-mesh): 10 s (bands at 5 k-points) and 10 s (with a search for the band edges over many further k-points) on 16 vCPUs (Intel Xeon).", "Together these used 17 vCPU-minutes."]}}